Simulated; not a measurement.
{"formula": "Sn2PoSe6", "space_group": "C2/m", "property": "relaxed structure and formation energy", "method": {"name": "r²SCAN+rVV10", "program": "our DFT code", "known_error": "On layered crystals in our tests, it missed measured formation enthalpies by 0.08 eV per atom and volumes by 1.9% on average."}, "notes": ["A learned potential took the relaxation's first steps, and DFT finished it. No distortion of lower symmetry was looked for, except any that an order of spins or orbitals brings, so the crystal may be unstable against one.", "The values with spin–orbit coupling rest on a further run, with no atom moved. All the others leave it out. In our tests on six compounds, our DFT code and VASP differed by 0.01 eV per atom on average in the coupling's effect on the formation energy.", "The hull is built from a list of measured and predicted phases of these elements, in the same method. Most of those were relaxed by a learned potential and then loosely by DFT, which in a few left the potential's cell as it was.", "Without spin–orbit coupling, which lowers free atoms of Tl, Pb, Bi and Po, the cohesive energy is too high.", "The density takes Po's mass number as 209.", "A label such as Se1 counts that element's sites, in the structure's order.", "Our list of phases has no other structure of this formula, so none was compared.", "Nearly all the compounds of Po from which the hull is built are copies of like elements' compounds, so a missing competing phase is likelier than usual.", "Polonium has no stable isotope, so this crystal is radioactive.", "With spin–orbit coupling a gap in r²SCAN+rVV10 is usually too narrow, so it needn't be nearer the real one than the gap without."], "caution": "Some of these results are doubtful; see the notes after them.", "values": {"formation_energy_eV_per_atom": -0.332, "energy_above_hull_meV_per_atom": 4, "cohesive_energy_eV_per_atom": 3.17, "band_gap_eV": 0.74, "gap_is_direct": false, "least_direct_gap_eV": 1.17, "density_g_per_cm3": 6.15, "volume_Å3_per_atom": 27.62, "magnetic_order": "none", "formation_energy_with_spin_orbit_eV_per_atom": -0.29, "band_gap_with_spin_orbit_eV": 0.62, "least_direct_gap_with_spin_orbit_eV": 1.01, "dimensions_of_bonding": 2, "is_polar": false, "nearest_neighbours_Å": {"Sn–Se": 2.71, "Po–Se": 2.86}, "neighbours": {"Sn": "6 Se (1 at 2.71, 1 at 2.72 and 4 at 2.73 Å) [SnSe₆ octahedron]", "Po": "6 Se (4 at 2.86 and 2 at 2.87 Å) [PoSe₆ octahedron, angles 86 to 94°]", "Se1": "3 Sn (1 at 2.71 and 2 at 2.73 Å)", "Se2": "2 Sn at 2.73 Å and 1 Po at 2.87 Å", "Se3": "1 Sn at 2.72 Å and 2 Po at 2.86 Å"}, "shortest_distances_of_other_pairs_Å": {"Sn–Sn": 3.84, "Po–Po": 3.89, "Sn–Po": 3.93}, "lowest_mixture_of_other_formulas": [{"formula": "SnSe2", "space_group": "P-3m1", "share_of_atoms": 0.5, "formation_energy_eV_per_atom": -0.443, "structure_is_from": "the Materials Project"}, {"formula": "SnPo2Se6", "space_group": "C2/m", "share_of_atoms": 0.5, "formation_energy_eV_per_atom": -0.228, "structure_is_by_analogy": true}], "energy_above_that_mixture_meV_per_atom": 4}, "structure": {"cell": {"a": 16.764, "b": 3.894, "c": 7.8, "beta": 102.48}, "sites": [["Sn", "4i", 0.3319, 0, 0.6622], ["Po", "2a", 0, 0, 0], ["Se", "4i", 0.1666, 0, 0.5822], ["Se", "4i", 0.175, 0, 0.096], ["Se", "4i", 0.4981, 0, 0.7307]], "relaxed_in": "r²SCAN+rVV10", "before_relaxation": {"source": "a guess, made by putting other elements into another crystal's structure, with its cell estimated from like compounds, by learned potentials and a fit to DFT's volumes", "space_group": "C2/m", "cell": {"a": 17.244, "b": 3.91, "c": 7.927, "beta": 104}, "sites": [["Sn", "4i", 0.3313, 0, 0.6626], ["Po", "2a", 0, 0, 0], ["Se", "4i", 0.1692, 0, 0.5789], ["Se", "4i", 0.1715, 0, 0.0965], ["Se", "4i", 0.4953, 0, 0.7343]]}}, "notes_on_the_results": {"notes": ["Through its 6 Se, Sn shares edges with 4 Sn and 2 Po. Through its 6 Se, Po shares edges with 4 Sn and 2 Po.", "The strongest bonds, judged by their lengths, form layers, and the shortest contact between those is Se–Se at 3.61 Å.", "The formation energy is relative to grey Sn, simple cubic Po and trigonal Se.", "The relaxed crystal is itself among the listed phases, one built by analogy with a form of Sn₂TeSe₆.", "No moments survive from a start with parallel spins.", "The band gap is indirect, from a point near k = (0.96, 0.19, −0.49) to a point near k = (0, 0.52, 0). The least direct gap lies at a point near k = (1, 0.44, 0). Here k is in the reciprocal axes of the conventional cell.", "Spin–orbit coupling narrows the gap in r²SCAN+rVV10 little, if at all. In our tests on such compounds of Pb, Bi or Po, that gap was typically 20 to 30% narrower than HSE06's, which may itself be too wide."]}, "run_times": {"relaxation_and_ground_state": ["The learned potential PET-MAD, first guess at the structure, which DFT may not use (9 atoms): 13 s on 4 vCPUs (AMD EPYC).", "Our DFT code, r²SCAN+rVV10 single point, 2 runs (9 atoms): 12 s (60 k-points) and 30 s (36 k-points, spin-polarised) on 4 vCPUs (AMD EPYC).", "Our DFT code, r²SCAN+rVV10 relaxation, 2 runs (9 atoms): 26 s (160 k-points, 2 steps) and 2.3 min (80 k-points, 13 steps) on 16 vCPUs (Intel Xeon).", "Our DFT code, r²SCAN+rVV10 single point with band energies, 3 runs (9 atoms, 96 k-points): from 21 s (bands at 35 k-points) to 39 s (bands at 169 k-points) on 16 vCPUs (Intel Xeon), summing to 89 s.", "Our DFT code, r²SCAN+rVV10+SOC single point with band energies, 2 runs (9 atoms, 60 k-points): 71 s (bands at 14 k-points) and 11 min (with a search for the band edges over many further k-points) on 16 vCPUs (Intel Xeon).", "Together these used 4.5 vCPU-hours."]}}